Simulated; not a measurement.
{"formula": "RbNaAg2Se2", "space_group": "P-3m1", "property": "band gap", "method": {"name": "HSE06, without phonons or spin–orbit coupling, but for the values that name the coupling", "program": "dft", "known_error": "In our tests on 80 compounds of Cu or Ag, HSE06 missed the measured gap by 0.35 eV on average, and was usually too narrow."}, "values": {"band_gap_eV": 1.02, "gap_type": "direct", "valence_top_at": "Γ", "conduction_bottom_at": "Γ", "least_direct_gap_eV": 1.02, "band_gap_with_spin_orbit_eV": 0.99}, "structure": {"cell": {"a": 4.544, "c": 8.319}, "sites": [["Rb", "1a", 0, 0, 0], ["Na", "1b", 0, 0, 0.5], ["Ag", "2d", "1/3", "2/3", 0.3127], ["Se", "2d", "1/3", "2/3", 0.7159]], "relaxed_in": "r²SCAN+rVV10", "starting_structure": "a calculated one from the Alexandria database"}, "ground_state": {"method": "r²SCAN+rVV10", "program": "dft", "energy_above_hull_meV_per_atom": 21, "band_gap_eV": 0.52, "magnetic_order": "none"}, "notes_on_the_results": {"notes": ["The gap with spin–orbit coupling is HSE06's, less the 0.03 eV that the coupling takes from the gap in r²SCAN on this structure."]}, "run_times": {"this_property": ["HSE06 single point with band energies (6 atoms, 144 k-points, bands at 1 k-point): 27 s on 16 vCPUs (Intel Xeon).", "r²SCAN single point, 2 runs (6 atoms): 6 s (75 k-points) and 11 s (320 k-points) on 4 vCPUs (Intel Xeon).", "r²SCAN single point with band energies, 2 runs (6 atoms, 196 k-points): 8 s (bands at 13 k-points) and 17 s (bands at 117 k-points) on 4 vCPUs (Intel Xeon).", "r²SCAN+SOC single point with band energies (6 atoms, 144 k-points, with a search for the band edges over many further k-points): 5 s on 16 vCPUs (AMD EPYC).", "Together these used 11 vCPU-minutes.", "Of these, the runs added for a study of the band edges with spin–orbit coupling (methods run: r²SCAN, r²SCAN+SOC) used 4.1 vCPU-minutes.", "A calculation may also rest on runs that weren't added for it."]}}